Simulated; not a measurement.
{"formula": "CsCuC2", "space_group": "P4_2/mmc", "property": "large polarons", "method": {"name": "r²SCAN, by Fröhlich's model and Feynman's solution of it, from the band masses, the Born charges and the vibrations at Γ", "program": "dft", "known_error": "In our tests on six simple semiconductors and halides, the electrons' coupling lay within 20% of the value that follows from measurements in five (listed by Devreese, arXiv:cond-mat/0004497) and was half of it in CuCl (whose measured phonon we took from memory), and holes, edges of d or f bands and compounds of Pb, Bi or Po weren't tested."}, "notes": ["Masses are in electron masses, at the polar phonons' energy from each band edge, and α is the Fröhlich coupling. The model leaves out short-range forces, which can trap a carrier whatever its α.", "The remaining notes are on the crystal's structure and ground state.", "In an intermetallic compound, boride, carbide or silicide of a transition metal, the gap in r²SCAN can be too wide as well as too narrow."], "caution": "Some of these results are doubtful; see the notes after them.", "structure": {"cell": {"a": 4.906, "c": 9.311}, "sites": [["Cs", "2e", 0, 0, 0.25], ["Cu", "2b", 0.5, 0.5, 0], ["C", "4k", 0.1271, 0.5, 0.5]], "relaxed_in": "r²SCAN", "starting_structure": "a calculated one from the Materials Cloud three-dimensional crystals database, as copied in the data set Massive Atomic Diversity"}, "values": {"electron_frohlich_coupling": null, "electron_polaron_binding_meV": null, "electron_polaron_mass_m_e": null, "hole_frohlich_coupling": null, "hole_polaron_binding_meV": null, "hole_polaron_mass_m_e": null, "mean_longitudinal_polar_phonon_meV": null}, "ground_state": {"method": "r²SCAN", "program": "dft", "energy_above_hull_meV_per_atom": 265, "magnetic_order": "none"}, "notes_on_the_results": {"notes": ["A polar vibration is so soft that the coupling depends on small errors in the forces. The lowest polar one lies at 29 cm⁻¹, and its kinetic energy is 63% Cu, 24% C and 13% Cs. Adding (2.5 meV)² to the square of each vibration's energy changes the coupling by more than our limit of 8%.", "ε∞ is 3.52 and ε₀ is 6.76, and 1/ε∞ − 1/ε₀, as a mean over directions, is 0.136. The longitudinal polar modes that screen most lie between 4 and 39 meV. One mean stands for them only roughly. Of all this, only ε∞ counts as a value.", "Electrons, at M: the conductivity mass is 0.45, and α uses ⟨√m⟩² = 0.45. Summed over the polar modes, α is 3.56, and with a mean phonon of 10 meV the length √(ħ/2mω) is 28.3 Å. The polaron is bound by 39.1 meV, and its mass is 1.0. None of these numbers for the electrons counts as a value, since they rest on that soft vibration.", "Holes, at M: the conductivity mass is 1.2, and α uses ⟨√m⟩² = 1.2. Summed over the polar modes, α is 5.76, and with a mean phonon of 11 meV the length √(ħ/2mω) is 17.0 Å. The polaron is bound by 69.6 meV, and its mass is 20. With the band's anisotropy, the coupling is taken to add to the polaron's mass as α = 7.16 would in a round band. By direction and band, the masses run from about 0.79 to 2.7 or more, so one mass stands for them only roughly. The polaron's binding and mass are unsure, since so strongly coupled a carrier may well trap itself and hop, which a large polaron's model doesn't describe. Another valley at R, 0.10 eV further from the gap, is left out. None of these numbers for the holes counts as a value, since they rest on that soft vibration."]}, "run_times": {"this_property": ["r²SCAN DFPT Γ-point phonons, permittivity and Born charges with their ground state (8 atoms, 64 k-points, 216-point k-mesh for the density and further k-points of its own for the field's response): 48 s on 16 vCPUs (Intel Xeon).", "r²SCAN DFPT Γ-point phonons with their ground state (8 atoms, 294 k-points): 46 s on 16 vCPUs (Intel Xeon).", "r²SCAN single point with band energies, 4 runs (8 atoms, 75 k-points): from 8 s (bands at 11 k-points) to 18 s (bands at 49 k-points) on 4 vCPUs (Intel Xeon), summing to 44 s.", "Together these used 28 vCPU-minutes."]}}